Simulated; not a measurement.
{"formula": "Ba2V(BO3)2", "space_group": "C2/m", "property": "lattice thermal conductivity", "of": {"temperature_K": 300}, "method": {"name": "the phonons' Boltzmann equation with three-phonon, four-phonon and isotope scattering but none by spins, and wave-like tunnelling between branches, on forces from r²SCAN+U", "program": "The DFT code, phono3py 4.13 and FourPhonon 1.3, with our own scripts for the force constants", "known_error": "In our test of r²SCAN near 300 K on 44 crystals that are bonded in three dimensions, it lay typically 13% above single crystals' measured values and 50% above polycrystals', and one in ten was off by a factor of 2. None of those was a metal or a magnet, or held hydrogen."}, "notes": ["The crystal is taken as perfectly ordered, and any mixing of its elements on one kind of site, as in a solid solution, would usually lower the conductivity, and greatly if their masses differ widely.", "The conductivity is a mean over directions, for the perfect lattice as it is at 0 K, whether or not that survives to this temperature.", "The force constants were fitted to the forces in 64 randomly displaced supercells, with Born charges found by perturbation theory with PBEsol+U, on the crystal as relaxed in that, with a U of 2.4 eV on V.", "The strongest bonds set the cubic forces' share, which says little of a loosely held atom.", "The carriers' medians are weighted by the heat that each mode carries, and that of the free path needn't be the product of the other two. These medians follow whichever modes still carry the heat, so more scattering can raise them.", "Branches are counted from the lowest at each wavevector.", "The phonons' mesh has 810 wavevectors, and a listed mode's share of the heat is that of all its equivalent wavevectors together. The modes nearest Γ also stand for the longer waves that the mesh misses, so their shares, and those of the lowest frequencies, depend on the mesh. The four-phonon rates are sampled at random, so the lifetime and share of a mode that is scattered mostly that way can be far off.", "Tunnelling between branches is in the conductivity, and is left out of the shares of the heat and of the medians.", "An element's sites are numbered in the order in which the structure lists them.", "The heat capacity and the diffusivity too are the vibrations' alone.", "Wavevectors q are in the reciprocal axes of the conventional cell.", "The remaining notes are on the crystal's structure and ground state.", "In our tests on oxides, the gap in r²SCAN with a U missed measured ones by 0.5 eV on average, and was about as often too wide as too narrow.", "r²SCAN+U can choose the wrong magnetic order, or give one to a crystal that really has none."], "caution": "The crystal's structure or ground state is in some doubt; see the notes after the results.", "values": {"conductivity_W_per_m_K": 3.0, "conductivity_by_axis_W_per_m_K": {"a": 3.8, "b": 2.9, "c": 2.3}, "principal_conductivities_W_per_m_K": [2.1, 2.9, 3.8], "isotopically_pure_conductivity_W_per_m_K": 3.0, "conductivity_in_100_nm_grains_W_per_m_K": 2.4, "conductivity_by_axis_within_one_100_nm_grain_W_per_m_K": {"a": 3.1, "b": 2.5, "c": 1.8}, "frequency_below_which_heat_is_carried_in_100_nm_grains_cm-1": {"50%": 75, "90%": 238}, "percent_of_heat_by_the_lowest_three_branches_in_100_nm_grains": 54, "lattice_thermal_diffusivity_mm2_per_s": 1.3, "isochoric_heat_capacity_MJ_per_m3_K": 2.26, "heat_carriers": {"median_free_path_nm": 12, "median_speed_km_per_s": 2.5, "median_lifetime_ps": 4.5, "percent_of_heat_capacity_that_carries_half_the_heat": 1.6}, "frequency_below_which_heat_is_carried_cm-1": {"50%": 58, "90%": 216}, "percent_of_heat_by_frequency_cm-1": {"0 to 50": 43, "50 to 100": 26, "100 to 150": 13, "150 to 200": 5, "200 to 250": 6, "250 to 300": 3, "over 300": 3}, "percent_of_heat_by_branch": {"1": 24, "2": 24, "3": 15, "4": 6, "5": 6, "6": 6, "7 to 33": 19}, "modes_that_carry_the_most_heat": [{"branch": 2, "at": "q = (0, 0, 1/9)", "equivalent_wavevectors": 2, "frequency_cm-1": 16, "speed_km_per_s": 3.0, "lifetime_ps": 140, "percent_of_heat": 5.9}, {"branch": 3, "at": "q = (0, 1/9, 0)", "equivalent_wavevectors": 2, "frequency_cm-1": 45, "speed_km_per_s": 6.1, "lifetime_ps": 12, "percent_of_heat": 2.3}, {"branch": 3, "at": "q = (0, 1/9, 1/9)", "equivalent_wavevectors": 4, "frequency_cm-1": 49, "speed_km_per_s": 5.7, "lifetime_ps": 7.6, "percent_of_heat": 2.1}, {"branch": 3, "at": "q = (1/5, 0, −1/9)", "equivalent_wavevectors": 2, "frequency_cm-1": 46, "speed_km_per_s": 6.1, "lifetime_ps": 10.0, "percent_of_heat": 1.9}, {"branch": 1, "at": "q = (1/5, 0, 0)", "equivalent_wavevectors": 2, "frequency_cm-1": 21, "speed_km_per_s": 2.8, "lifetime_ps": 48, "percent_of_heat": 1.9}, {"branch": 3, "at": "q = (0, 0, 1/9)", "equivalent_wavevectors": 2, "frequency_cm-1": 28, "speed_km_per_s": 4.0, "lifetime_ps": 25, "percent_of_heat": 1.8}, {"branch": 1, "at": "q = (1/5, 1/9, −1/9)", "equivalent_wavevectors": 4, "frequency_cm-1": 22, "speed_km_per_s": 2.8, "lifetime_ps": 27, "percent_of_heat": 1.8}, {"branch": 1, "at": "q = (1/5, 0, −1/9)", "equivalent_wavevectors": 2, "frequency_cm-1": 21, "speed_km_per_s": 3.1, "lifetime_ps": 35, "percent_of_heat": 1.7}], "heat_capacity_weighted_anharmonic_linewidth_percent_of_frequency": 2.7, "cubic_forces_at_classical_thermal_displacements_percent_of_harmonic": 14, "four_phonon_percent_of_heat_carrying_phonons_scattering": 16, "tunnelling_percent_of_conductivity": 9}, "structure": {"cell": {"a": 9.407, "b": 5.352, "c": 6.343, "beta": 118.47}, "sites": [["Ba", "4i", 0.2168, 0, 0.6785], ["V", "2a", 0, 0, 0], ["B", "4i", 0.4232, 0, 0.2323], ["O", "4i", 0.2654, 0, 0.1912], ["O", "8j", 0.0033, 0.2767, 0.2511]], "relaxed_in": "r²SCAN+U (U = 1 eV on V)", "starting_structure": "a calculated one from the Open Quantum Materials Database"}, "ground_state": {"method": "r²SCAN+U", "program": "dft", "energy_above_hull_meV_per_atom": 0, "magnetic_order": "antiferromagnetic"}, "notes_on_the_results": {"notes": ["The direction of the lowest principal value lies 9° from the normal to a and b.", "The forces are those of the antiferromagnetic state that was calculated, at 0 K. Its spins then have less symmetry than the crystal, so the fit averages the force constants over their domains, and misses the harmonic forces by 0.6%. Heat that the spins carry is left out, and so is their scattering of phonons. That scattering would lower the lattice's part, above all where the spins are disordered. In our test at 300 K, MnF₂, MnO and MnTe, and NiO and Fe₂O₃ with a U, came out at 0.7 to 1.4 times their measured conductivities, but Cr₂O₃ at 3.4 times.", "The conductivity would be 20% higher without four-phonon scattering, and 2% lower in the relaxation-time approximation.", "Our own correction for the longest sound waves, which phono3py's mesh samples poorly, gives 11% of the conductivity.", "The grains' walls are taken to scatter every phonon. The conductivity in grains includes 0.26 W/(m K) of tunnelling, which was calculated again with the walls' scattering added to the modes' widths. The values by axis within one grain include tunnelling.", "Tunnelling isn't calculated again for the mean values without four-phonon scattering and with one isotope of each element, but is held at 0.26 W/(m K).", "By the fitted force constants, the lowest optical mode at Γ is 66 cm⁻¹, with 61% of its kinetic energy on Ba and 35% on O (24% on O1 and 11% on O2); and the lowest mode of the waves that double the cell, at q = (0, 0, 1/2), is 51 cm⁻¹, moving the atoms mostly along b, with 72% of its kinetic energy on Ba and 24% on O (18% on O2). A mode can be low because its atoms are heavy, so these shares needn't show which atom is held most loosely.", "A separate calculation of its harmonic spectrum, by frozen waves, found no imaginary mode at its own wavevectors.", "The remaining notes are on the crystal's structure and ground state.", "The lowest calculated mixture of competing phases rests on the fitted energy of V, with which that metal's compounds are usually off by 0.1 eV for each of its atoms, and seldom by over 0.3. Alloys and other metal-rich compounds of V are left out in r²SCAN+U, and one of them might lower the mixture."]}, "run_times": {"this_property": ["Drawing of randomly displaced supercells: 2 s on 4 vCPUs (AMD EPYC).", "r²SCAN+U single point, 68 runs (spin-polarised): from 10 s (110 atoms, 2 k-points) to 56 s (110 atoms, 2×2×2 k-mesh) on 16 vCPUs, summing to 25 min.", "PBEsol+U single point (22 atoms, 36 k-points, spin-polarised): 20 s on 4 vCPUs (AMD EPYC).", "PBEsol+U single point (22 atoms, 144 k-points, spin-polarised): 25 s on 16 vCPUs (AMD EPYC).", "PBEsol+U relaxation (22 atoms, 36 k-points, spin-polarised, 7 steps): 14 s on 16 vCPUs (AMD EPYC).", "PBEsol+U single point with band energies, 2 runs (22 atoms, 144 k-points, spin-polarised): 25 s (bands at 29 k-points) and 48 s (bands at 147 k-points) on 16 vCPUs (AMD EPYC).", "PBEsol+U DFPT permittivity and Born charges with their ground state (22 atoms, 60 k-points, further k-points of its own for the field's response, spin-polarised): 54 s on 16 vCPUs (AMD EPYC).", "phono3py and FourPhonon, phonon Boltzmann transport with three-phonon scattering and randomly sampled four-phonon processes, after a fit of force constants to given forces (11 atoms, 810 three-phonon q-points): 4.8 min on 16 vCPUs (AMD EPYC).", "Together these used 8.8 vCPU-hours."]}}